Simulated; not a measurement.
{"formula": "NaLiCO3", "space_group": "P1", "property": "surface energy and band edges", "of": {"face": "(0 1 1)", "terminations": ["Li, with Li at 0.54 Å and O at 0.80 Å beneath it as cut", "Na, with Na at 0.13 Å and O at 0.39 Å beneath it as cut"]}, "method": {"name": "r²SCAN on a slab, with HSE06 for the band edges that are marked so", "program": "dft", "known_error": "In our tests on ten faces, ionisation energies were on average 0.4 eV off in HSE06 and 0.8 in r²SCAN, and up to 1.1 and 1.7 too low (MgO), and seven faces' affinities 0.3 and 0.4 eV off on average, and up to 0.9 and 1.2; the surface energy is untested."}, "notes": ["The band edges are the crystal's own, and leave out the face's states in the gap, which either side may hold.", "The cut breaks 15.0 Na–O (2.33 to 2.82 Å) and 8.6 Li–O (1.87 to 1.99 Å) bonds per nm², for the two new faces together.", "The slab's two sides differ, so its energy and stress are their means, and any pair of numbers is in the order of the terminations.", "The slab is bare and stoichiometric. A learned potential (PET-OMat) chose its cut and starting positions, from which r²SCAN relaxed it, with its middle held. A reconstruction may have been missed.", "The remaining notes are on the crystal's structure and ground state.", "The gap in r²SCAN is typically 20 to 30% too narrow, by our tests."], "caution": "Some of these results are doubtful; see the notes after them.", "values": {"mean_surface_energy_J_per_m2": 0.62, "ionisation_energy_eV": [5.34, 4.93], "electron_affinity_eV": [-0.04, -0.45], "ionisation_energy_hse06_eV": [6.28, 5.87], "electron_affinity_hse06_eV": [-0.37, -0.78], "filled_surface_states_above_valence_top_eV": 0.36, "mean_tensile_surface_stress_averaged_over_directions_N_per_m": 0.7, "outer_atoms_move_out_from_slab_middle_A": [{"Li": -0.52}, {"Na": -0.32}]}, "structure": {"cell": {"a": 3.28, "b": 14.233, "c": 14.248, "alpha": 60.1, "beta": 87.51, "gamma": 87.7}, "sites": [["Na", "1a", 0, 0, 0], ["Na", "1a", -0.0028, 0.0246, 0.6874], ["Na", "1a", 0.0163, 0.7044, 0.3612], ["Na", "1a", 0.0515, 0.6381, 0.0662], ["Na", "1a", 0.072, 0.6745, 0.6754], ["Na", "1a", 0.0747, 0.3142, 0.7146], ["Na", "1a", 0.1143, 0.3248, 0.3518], ["Na", "1a", 0.9572, 0.9942, 0.3861], ["Na", "1a", 0.9935, 0.3556, 0.0355], ["Li", "1a", 0.473, 0.1959, 0.2411], ["Li", "1a", 0.4904, 0.9235, 0.2281], ["Li", "1a", 0.5091, 0.2238, 0.9325], ["Li", "1a", 0.5074, 0.8663, 0.9154], ["Li", "1a", 0.5328, 0.8796, 0.6308], ["Li", "1a", 0.5483, 0.549, 0.584], ["Li", "1a", 0.548, 0.5714, 0.9091], ["Li", "1a", 0.5634, 0.553, 0.2842], ["Li", "1a", 0.6031, 0.268, 0.555], ["C", "1a", 0.0331, 0.7655, 0.8228], ["C", "1a", 0.068, 0.4608, 0.4772], ["C", "1a", 0.5176, 0.7951, 0.4723], ["C", "1a", 0.5227, 0.7809, 0.1427], ["C", "1a", 0.5287, 0.1102, 0.7995], ["C", "1a", 0.5251, 0.1155, 0.4754], ["C", "1a", 0.5451, 0.4476, 0.8085], ["C", "1a", 0.5481, 0.4386, 0.1551], ["C", "1a", 0.9897, 0.1171, 0.1272], ["O", "1a", 0.0251, 0.7958, 0.8943], ["O", "1a", 0.0236, 0.8368, 0.7212], ["O", "1a", 0.0508, 0.6639, 0.8519], ["O", "1a", 0.0469, 0.5316, 0.3757], ["O", "1a", 0.0592, 0.4911, 0.5489], ["O", "1a", 0.0979, 0.3589, 0.5078], ["O", "1a", 0.4277, 0.1097, 0.392], ["O", "1a", 0.4383, 0.3474, 0.1663], ["O", "1a", 0.4728, 0.8807, 0.3792], ["O", "1a", 0.4683, 0.0174, 0.8081], ["O", "1a", 0.4773, 0.7007, 0.4833], ["O", "1a", 0.4912, 0.1218, 0.8832], ["O", "1a", 0.5123, 0.44, 0.9024], ["O", "1a", 0.5107, 0.8671, 0.0491], ["O", "1a", 0.528, 0.6869, 0.1503], ["O", "1a", 0.5291, 0.7887, 0.2289], ["O", "1a", 0.5236, 0.03, 0.5692], ["O", "1a", 0.5425, 0.3616, 0.8002], ["O", "1a", 0.58, 0.5413, 0.7227], ["O", "1a", 0.5887, 0.5213, 0.0599], ["O", "1a", 0.6042, 0.8043, 0.5547], ["O", "1a", 0.616, 0.4464, 0.2392], ["O", "1a", 0.6278, 0.1916, 0.7066], ["O", "1a", 0.6234, 0.2067, 0.465], ["O", "1a", 0.9899, 0.1479, 0.1985], ["O", "1a", 0.9859, 0.0153, 0.1578], ["O", "1a", 0.9933, 0.189, 0.0257]], "relaxed_in": "r²SCAN", "starting_structure": "a measured one from the Crystallography Open Database", "slab": {"atoms": 108, "thickness_A": 24.6, "surface_cell": {"a": 3.28, "b": 14.26, "gamma": 90.2}}}, "ground_state": {"method": "r²SCAN", "program": "dft", "energy_above_hull_meV_per_atom": 0, "magnetic_order": "none"}, "notes_on_the_results": {"notes": ["Relaxing moves Li atoms by up to 1.6 Å, so the values are of a face that has rearranged, and may no longer end as it was cut.", "The slab's lowest empty level lies 1.0 eV below the crystal's conduction band. It isn't counted as a state of the face, since it is bound by under 0.7 eV, if at all, and so probably spreads into the vacuum.", "Another cut of this face gives 0.67 J/m², as the mean of its two sides."]}, "run_times": {"this_property": ["The learned potential PET-OMat, first guess at the structure, which DFT may not use (54 atoms): 29 s on 4 vCPUs (Intel Xeon).", "The learned potential PET-OMat, screening and relaxations of candidate slabs, 4 runs: from 6.4 min (at most 128 atoms, 1 face) to 18 min (at most 128 atoms, 6 faces) on 16 vCPUs (AMD EPYC), summing to 48 min.", "r²SCAN single point, 27 runs: from 6 s (54 atoms, 4 k-points, cell with vacuum) to 59 s (108 atoms, 14 k-points, cell with vacuum) on 16 vCPUs, summing to 14 min.", "r²SCAN relaxation in a fixed cell, 12 runs (10 k-points, cell with vacuum): from 26 s (54 atoms, 6 steps) to 67 s (108 atoms, 7 steps) on 16 vCPUs (AMD EPYC), summing to 9.1 min.", "r²SCAN single point with band energies, 8 runs: from 11 s (54 atoms, 16 k-points, bands at 1 k-point) to 2.2 min (108 atoms, 14 k-points, bands at 29 k-points, cell with vacuum) on 16 vCPUs, summing to 12 min.", "HSE06 single point with band energies (54 atoms, 16 k-points, bands at 1 k-point): 44 s on 32 vCPUs (AMD EPYC).", "HSE06 single point, 6 runs (54 atoms, 4 k-points, cell with vacuum): 37 to 76 s each on 16 vCPUs, summing to 5.0 min.", "Together these used 24 vCPU-hours.", "These runs were for 6 cuts of its faces together."]}}